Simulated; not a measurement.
{"formula": "Mg6TiO8", "space_group": "Fm-3m", "property": "Seebeck coefficient against doping and temperature", "of": {"carriers": "electrons"}, "method": {"name": "Boltzmann equation at a constant relaxation time, on HSE06's bands with spin–orbit coupling, as our own script fitted them to its levels and r²SCAN's", "program": "The DFT code and BoltzTraP2 26.3.1"}, "notes": ["BoltzTraP2 interpolated the bands from 78 k-points that symmetry leaves distinct, and misses further points near the edges by about 1 meV.", "Each mass is that of one parabolic band with as many electrons and the same conductivity or Seebeck coefficient.", "While one sign of carrier conducts, the coefficient depends on how the relaxation time changes with energy, and not on its length. The second set of values has scattering in proportion to the density of states, which in doped crystals missed measurements by more, nearly always falling short, and sometimes had the wrong sign.", "Doping only moves the Fermi level in the static crystal's bands, which is crude at 10²¹ per cm³. Phonon drag and polarons are left out, and whether the crystal can be so doped or so heated isn't calculated.", "The remaining notes are on the crystal's structure and ground state.", "In a wide-gap oxide of Ti, V, Nb, Ta, Mo or W, the gap in r²SCAN is typically 0 to 15% below the measured edge of absorption, by our tests."], "caution": "Some of these results are doubtful; see the notes after them.", "values": {"net_doping_per_cm3": [1e+18, 1e+19, 1e+20, 1e+21], "seebeck_coefficient_microvolt_per_K": {"300 K": [-792, -594, -395, -199], "600 K": [-844, -646, -447, -248], "900 K": [-871, -673, -474, -275]}, "seebeck_coefficient_with_scattering_by_density_of_states_microvolt_per_K": {"300 K": [-763, -565, -367, -174], "600 K": [-824, -625, -427, -229], "900 K": [-856, -658, -460, -261]}, "conductivity_over_relaxation_time_1e18_per_ohm_m_s": {"300 K": [0.0072, 0.072, 0.71, 6.8], "600 K": [0.0052, 0.052, 0.52, 5.0], "900 K": [0.0039, 0.039, 0.39, 3.8]}, "fermi_level_above_the_conduction_band_bottom_eV": {"300 K": [-0.18, -0.12, -0.06, 0.0], "600 K": [-0.42, -0.3, -0.18, -0.05], "900 K": [-0.67, -0.49, -0.31, -0.12]}, "conductivity_mass_in_electron_masses": {"300 K": [3.9, 3.9, 3.9, 4.1], "600 K": [5.4, 5.4, 5.4, 5.6], "900 K": [7.1, 7.1, 7.2, 7.4]}, "seebeck_mass_in_electron_masses": {"300 K": [10, 10, 10, 9.5], "600 K": [7.6, 7.6, 7.5, 7.2], "900 K": [6.2, 6.2, 6.2, 6.0]}, "highest_power_factor_over_relaxation_time_1e10_W_per_m_K2_s": {"300 K": 27, "600 K": 31, "900 K": 29}, "doping_at_that_power_factor_per_cm3": {"300 K": 1e+21, "600 K": 1e+21, "900 K": 1e+21}, "seebeck_coefficient_at_that_power_factor_microvolt_per_K": {"300 K": -199, "600 K": -248, "900 K": -275}, "gap_of_these_bands_eV": 5.46}, "structure": {"cell": {"a": 8.427}, "sites": [["Mg", "24d", 0, 0.25, 0.25], ["Ti", "4a", 0, 0, 0], ["O", "8c", 0.25, 0.25, 0.25], ["O", "24e", 0.2319, 0, 0]], "relaxed_in": "r²SCAN", "starting_structure": "a calculated one, made by putting other elements into a structure from the Materials Project or the Crystallography Open Database and relaxing it with the learned potential PET-OMat"}, "ground_state": {"method": "r²SCAN", "program": "dft", "energy_above_hull_meV_per_atom": 32, "magnetic_order": "none"}, "notes_on_the_results": {"notes": ["The bands are r²SCAN's, corrected by a fit to HSE06's own levels at 34 k-points. Near the edges the fit misses a point that is left out of it by about 1 meV, on average.", "The bands have a gap of 5.46 eV, against a gap of 4.13 eV in r²SCAN with spin–orbit coupling.", "Within 0.3 eV of their bottom, the conduction bands have minima at X (3 valleys), at Γ (one valley, 0.02 eV higher) and at Γ (one valley, 0.04 eV higher). Valleys with a barrier of under 15 meV between them count as one.", "The highest power factor is sought among the dopings of 10¹⁷ to 10²¹ per cm³ that give the coefficient the carriers' own sign, and leave the Fermi level within 0.5 eV of the gap. At 300, 600 and 900 K it is still rising at one of those limits."], "on_the_method": {"known_error": "In our only tests with gaps over 1 eV in r²SCAN, on three oxides and TiCoSb, whose gaps reach 2.2 eV, it fell short of all 14 measured coefficients, typically by a third."}}, "run_times": {"this_property": ["r²SCAN+SOC single point with band energies, 3 runs (15 atoms, 4×4×4 k-mesh): from 9 s (bands at 10 k-points) to 16 s (bands at 84 k-points) on 16 vCPUs (AMD EPYC), summing to 35 s.", "r²SCAN+SOC single point with band energies (15 atoms, 4×4×4 k-mesh, bands at 4 k-points): 11 s on 4 vCPUs (AMD EPYC).", "Gaussian-process model of a hybrid's correction to the bands, 3 runs: 1 to 2 s each on 4 vCPUs (AMD EPYC), summing to 5 s.", "HSE06+SOC single point with band energies, 2 runs (15 atoms, 3×3×3 k-mesh, light settings): 75 s (bands at 12 k-points) and 80 s (bands at 18 k-points) on 16 vCPUs (AMD EPYC).", "BoltzTraP2, band interpolation and Boltzmann transport (15 atoms, 15 bands, 78 irreducible k-points): 8 s on 4 vCPUs (AMD EPYC).", "BoltzTraP2, band interpolation and search for valleys (15 atoms, 15 bands, 78 irreducible k-points): 3 s on 4 vCPUs (AMD EPYC).", "Together these used 52 vCPU-minutes."]}}